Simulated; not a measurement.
{"formula": "Li3CrO4", "space_group": "P2_12_12_1", "property": "magnetic ordering temperature, exchange couplings and magnons", "method": {"name": "r²SCAN+U (U = 1 eV on Cr) fit to collinear orders' energies, with a classical Monte Carlo", "program": "The DFT code and UppASD 6.0.2", "known_error": "On oxides and fluorides with a U it was mostly too low, and came within a quarter of the measured ordering temperature for 7 of 9 in our first test but only 1 of 11 in a second, where it gave 0.1 to 2 times the measured one, and it was far too high for a ferromagnetic iodide."}, "notes": ["The couplings are from the energies of collinear orders, with the relaxed crystal held. 15 runs were made, in cells of up to 64 atoms. The k-meshes have 32 to 60 points.", "The Curie–Weiss temperature is much rougher than an ordering temperature, and can have the wrong sign where couplings compete.", "A coupling's neighbours are the number of such pairs that an atom of its first site has, on average.", "With the same couplings, quantum spins S would have mean-field and Curie–Weiss temperatures (S + 1)/S times as large as these classical ones.", "With a U the couplings and magnons may still be too strong. Classical spins order too low, which can hide that in the temperature.", "The remaining notes are on the crystal's structure and ground state.", "r²SCAN+U can choose the wrong magnetic order, or give one to a crystal that really has none.", "With a U, an order of the d orbitals can distort a crystal far more than it really does."], "caution": "The crystal's structure or ground state is in some doubt; see the notes after the results.", "values": {"curie_temperature_K": 29, "mean_field_temperature_K": 41, "curie_weiss_temperature_K": 41, "model_keeps_the_order": true, "magnon_bandwidth_meV": 40, "spin_wave_stiffness_meV_Å2": 70, "exchange_stiffness_pJ_per_m": 0.33, "mean_spins_with_what_they_induce_μB": {"Cr": 1.0}, "chief_couplings": [{"pair": "Cr–Cr", "distance_Å": 4.1, "neighbours": 2, "J_meV": 1.65}, {"pair": "Cr–Cr", "distance_Å": 4.83, "neighbours": 2, "J_meV": 2.59}, {"pair": "Cr–Cr", "distance_Å": 5.03, "neighbours": 2, "J_meV": -0.12}, {"pair": "Cr–Cr", "distance_Å": 5.33, "neighbours": 2, "J_meV": 0.32}, {"pair": "Cr–Cr", "distance_Å": 5.37, "neighbours": 2, "J_meV": 0.46}, {"pair": "Cr–Cr", "distance_Å": 5.43, "neighbours": 2, "J_meV": 0.33}, {"pair": "Cr–Cr", "distance_Å": 6.28, "neighbours": 2, "J_meV": 0.12}]}, "structure": {"cell": {"a": 5.026, "b": 6.281, "c": 10.775}, "sites": [["Li", "4a", 0.1872, 0.2465, 0.4156], ["Li", "4a", 0.1926, 0.754, 0.4168], ["Li", "4a", 0.1973, 0.0034, 0.172], ["Cr", "4a", 0.1847, 0.4974, 0.6637], ["O", "4a", 0.1548, 0.9981, 0.8375], ["O", "4a", 0.1993, 0.2818, 0.0896], ["O", "4a", 0.2043, 0.4972, 0.3122], ["O", "4a", 0.2146, 0.7256, 0.0879]], "relaxed_in": "r²SCAN+U (U = 1 eV on Cr)", "starting_structure": "a calculated one from the Materials Cloud three-dimensional crystals database, as copied in the data set Massive Atomic Diversity"}, "ground_state": {"method": "r²SCAN+U", "program": "dft", "energy_above_hull_meV_per_atom": 6, "magnetic_order": "ferromagnetic"}, "notes_on_the_results": {"notes": ["They are fitted to E = −Σ J e·e over pairs of unit vectors, so a positive J favours parallel spins. There are 7 couplings, out to 6.3 Å, which take in those of longer bonds. The fit misses the energies by 0.05 meV per spin, where those energies span 10 meV per spin.", "All of one atom's couplings add up to: Cr +10.7 meV.", "In the model this order is stable against every small turn, so no spiral, canting or other order lies lower.", "The magnons are from linear spin-wave theory without anisotropy. Their stiffness is the geometric mean of three principal values that run from 55 to 110 meV Å².", "The remaining notes are on the crystal's structure and ground state.", "The crystal's relaxation began in space group Pnma with 32 atoms in the primitive cell, and didn't keep that symmetry.", "The crystal lies 6 meV per atom above another structure of this formula, one from the Materials Project in space group Pmn2_1.", "In our tests on oxides of tetravalent or pentavalent Cr, so narrow a gap in r²SCAN with a U was typically a quarter of HSE06's. So it may be several times too narrow, though the only one that we could set against measurement was too wide."]}, "run_times": {"this_property": ["r²SCAN+U single point, 15 runs (spin-polarised): from 22 s (32 atoms, 60 k-points) to 65 s (64 atoms, 32 k-points) on 16 vCPUs (AMD EPYC), summing to 10 min.", "UppASD, classical Heisenberg Monte Carlo temperature scan with the model's ground state and spin waves (4 spins and 28 couplings per cell, supercells of some thousands of spins): 23 s on 16 vCPUs (AMD EPYC).", "Together these used 2.9 vCPU-hours."]}}